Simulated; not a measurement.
{"formula": "HfTiO4", "space_group": "P2/c", "property": "point defect", "of": {"defect": "interstitial H"}, "method": {"name": "r²SCAN supercell at one k-point, searched from several starting structures in PBEsol, corrected for its size, and set against HSE06's band edges", "program": "VASP 6.6.1, with our DFT code for the band edges and the permittivity, and pydefect 0.10.1 for the correction", "known_error": "Hydrogen's levels were 0.07 eV from measured ones on average in eight semiconductors, though in wide gaps it came out deep where a shallow state is also seen; formation energies were 0.5 eV off for Schottky and Frenkel pairs, nearly all in halides, and a like calculation of neutral oxygen vacancies was 0.8 eV off."}, "notes": ["Charges from +1 to −1 were calculated, in a supercell of 96 atoms whose images lie 10.3 Å apart. There, at one mean-value k-point, away from Γ, VASP relaxed twelve defect structures with PBEsol, and then, with r²SCAN, the best at each charge that the defect held. A relaxation stops, often at its first step in the second functional, once it is predicted to gain under 4 meV more in the first or 8 meV in the second, and that gain is counted. One that runs out of steps may have up to 50 meV left. The size correction (after Kumagai and Oba) uses a static permittivity of 19 to 44 by axis.", "Only its likeliest places were calculated, so a lower one may have been missed. Only the nearest neighbours are listed, so longer bonds may be left out. In such a compound of Ti, HSE06's gap may be too wide as well as too narrow, and the levels' depths err with it. The edges' error also passes into the formation energies of charged states, and of those with a shallow or localised carrier.", "The remaining notes are on the crystal's structure and ground state.", "In a wide-gap oxide of Ti, V, Nb, Ta, Mo or W, the gap in r²SCAN is typically 0 to 15% below the measured edge of absorption, by our tests."], "caution": "Some of these results are doubtful; see the notes after them.", "values": {"host_band_gap_eV": 4.83, "stable_charges": [1, -1], "transition_levels": [{"charges": "+1/-1", "above_valence_band_eV": 3.96, "below_conduction_band_eV": 0.87}], "formation_energy_with_fermi_level_at_valence_band_top_eV": {"+1": -1.96, "-1": 5.96}, "formation_energy_with_fermi_level_in_mid_gap_eV": 0.46, "growth_for_these_energies": {"favours_the_defect": "most", "chemical_potentials_from_elements_at_0_K_eV": {"H": -0.71}, "in_equilibrium_with": ["H₂ gas at 1000 K and 1 bar"]}}, "structure": {"cell": {"a": 4.884, "b": 5.163, "c": 5.021, "beta": 97}, "sites": [["Hf", "2e", 0, 0.2369, 0.25], ["Ti", "2f", 0.5, 0.6971, 0.25], ["O", "4g", 0.2377, 0.0764, 0.5902], ["O", "4g", 0.2544, 0.4355, 0.9944]], "relaxed_in": "r²SCAN", "starting_structure": "a calculated one from the Alexandria database"}, "ground_state": {"method": "r²SCAN", "program": "our DFT code", "energy_above_hull_meV_per_atom": 17, "magnetic_order": "none"}, "notes_on_the_results": {"notes": ["Aligned by the mean electrostatic potential, HSE06's valence-band top lies 0.69 eV below r²SCAN's, and its conduction-band bottom 0.63 eV above r²SCAN's, whose gap is 3.51 eV with the supercell's settings. These values leave out spin–orbit coupling, which hardly changes the ground state's gap. Unless it is said below, a deep level stays put while those edges move, so its depth changes by that edge's shift.", "The level (+1/−1) takes more than one electron at once (negative U), and there the charge 0 lies 0.12 eV higher with its electron self-trapped (and its self-interaction taken out).", "At a charge of +1, it has 1 O at 1.00 Å. At a charge of −1, it has 1 Ti at 1.86 Å, 1 Hf at 1.95 Å and 4 O at 2.11 to 2.24 Å.", "The following capture's numbers are only for information, and aren't settled, since one of its two states is never stable. At a charge of 0 the defect can capture a hole from the valence-band top, which frees 4.08 eV. The atoms then move, by 1.8 amu^½ Å in mass-weighted distance, and give 0.81 eV to phonons, so the emission peaks at 3.27 eV. Of that relaxation, 0.27 eV is the correction for the cell's size, mostly for the ions' polarisation beyond it. The motion and its forces are only those within the cell. By the forces that set off that motion, the phonons' mean energy is 78 meV, and so the Huang–Rhys factor is 10. That makes the band 0.59 eV wide at half its height in the cold, and 0.62 eV at 300 K. The two states' parabolas cross 3.3 eV up, which is the classical barrier to capture without light. Any error in HSE06's gap passes into these energies. This capture is at the level (+1/0), 4.08 eV above the valence-band top and 0.75 eV below the conduction-band bottom. That isn't among the levels above, since the state at a charge of 0 misses being stable by 0.12 eV where it comes nearest. In that state the electron traps itself. 84% of its orbital is on one Ti. The Ti's 6 bonds to O, of 1.84 to 2.09 Å, lengthen by between 0.01 and 0.10 Å.", "With the Fermi level at the valence-band top, the formation energy is 2.12 eV at a charge of 0. By these runs that charge is never stable.", "H₂ is taken as no richer than at 1000 K and 1 bar, and all else is at 0 K. Steam and hydrogen's other gaseous compounds are counted only as solids at 0 K, so in a crystal that hydrogen reduces easily the true formation energy is higher. With the Fermi level less than 1.96 eV above the valence-band top its energy is below zero, so it would form until it had pushed the Fermi level back."]}, "run_times": {"this_property": ["Our DFT code, r²SCAN single point (12 atoms, 90 k-points): 10 s on 4 vCPUs (AMD EPYC).", "Our DFT code, HSE06 single point with band energies (12 atoms, 40 k-points, bands at 5 k-points): 46 s on 16 vCPUs (AMD EPYC).", "Our DFT code, r²SCAN single point with band energies (12 atoms, 160 k-points, bands at 4 k-points): 12 s on 4 vCPUs (AMD EPYC).", "Our DFT code, r²SCAN DFPT Γ-point phonons, permittivity and Born charges with their ground state (12 atoms, 90 k-points, further k-points of its own for the field's response): 23 s on 16 vCPUs (AMD EPYC).", "pydefect, finite-size charge corrections, 16 runs: 2 to 4 s each on 4 vCPUs, summing to 36 s.", "Its runs, timed or not, include those on the perfect crystal, and any on an element, but not those behind its hull of competing phases."]}}